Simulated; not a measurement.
{"formula": "Rb2AgCl3", "space_group": "Pnma", "property": "refractive index and optical absorption", "method": {"name": "r²SCAN+rVV10 by independent particles, moved to HSE06's gap, without excitons, local fields, phonons or spin–orbit coupling", "program": "dft", "known_error": "In our tests on 54 crystals with direct gaps over 1.2 eV, it missed the refractive index measured below the gap by 3% on average, while Abbe numbers were about a quarter too high, and absorption near the edge was often only half the measured."}, "notes": ["The onsets rest on HSE06's gap, which is too narrow in such halides, and leave out excitons, which lower a real edge and so take back part of that error. In our tests on five, that gap lay from 1.5 eV under the measured edge of absorption to 0.3 above it.", "The remaining notes are on the crystal's structure and ground state.", "r²SCAN+rVV10 puts Cu's and Ag's filled d levels too high, so such a compound's gap is typically 1 to 2 eV too narrow, and can close."], "caution": "Some of these results are doubtful; see the notes after them.", "values": {"refractive_index_at_long_wavelengths": 1.67, "electronic_permittivity": 2.8, "refractive_index_at_589_nm": 1.7, "refractive_index_at_589_nm_by_polarisation": {"along a": 1.69, "along b": 1.71, "along c": 1.69}, "birefringence_at_long_wavelengths": 0.019, "birefringence_at_589_nm": 0.023, "abbe_number": 40, "onset_of_direct_absorption_at_1_per_μm_eV": 4.55, "onset_above_band_gap_eV": 0.04, "onset_of_direct_absorption_at_10_per_μm_eV": 5.64, "direct_absorption_at_589_nm_per_μm": 0, "efficiency_of_an_ideal_solar_cell_0.5_μm_thick_by_direct_absorption_percent": 0.0}, "structure": {"cell": {"a": 9.065, "b": 4.446, "c": 17.639}, "sites": [["Rb", "4c", 0.0723, 0.25, 0.2122], ["Rb", "4c", 0.2434, 0.25, 0.9584], ["Ag", "4c", 0.1231, 0.25, 0.6328], ["Cl", "4c", 0.0057, 0.25, 0.4023], ["Cl", "4c", 0.1925, 0.25, 0.7752], ["Cl", "4c", 0.3831, 0.25, 0.5732]], "relaxed_in": "r²SCAN+rVV10", "starting_structure": "a measured one from the Crystallography Open Database"}, "ground_state": {"method": "r²SCAN+rVV10", "program": "dft", "energy_above_hull_meV_per_atom": 0, "magnetic_order": "none"}, "notes_on_the_results": {"notes": ["Every transition is moved up by 1.02 eV, which makes the least direct gap 4.51 eV, as in HSE06. That is also its band gap.", "The transition across r²SCAN+rVV10's least direct gap, at Γ, is allowed: its Kane energy 2|p|²/m is 1.78 eV, as a mean over polarisations (1.2 along a, 3.7 along b and 0.42 along c). That is summed over the 4 transitions within about 0.03 eV of the lowest.", "Some polarisation reaches 1 per μm at 4.52 eV, and at 4.67 eV all of them do, a spread of 0.15 eV. By axis, it is first reached at 4.58 eV along a, 4.52 eV along b and 4.67 eV along c.", "Up to 12 eV, the mean ε₂, smoothed, has peaks of 0.68 at 5.8 eV and 3.8 at 9.4 eV.", "Spin–orbit coupling, which is left out, narrows the band gap by 0.06 eV, and may move the onsets by as much."]}, "run_times": {"this_property": ["HSE06 single point with band energies (24 atoms, 10 k-points, bands at 6 k-points): 33 s on 32 vCPUs (AMD EPYC).", "r²SCAN+rVV10 single point with independent-particle optics, 2 runs (24 atoms, 30 k-points): 29 s (1 k-point for the optics, 53 empty bands) and 8.7 min (125 empty bands) on 16 vCPUs (AMD EPYC).", "Together these used 2.7 vCPU-hours."]}}